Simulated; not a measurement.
{"material": "amorphous SiO₂/largely crystalline HfO₂ with an oxide layer of 75% Ta and 25% Lu", "family": "dipole layers between amorphous silica and largely crystalline hafnia", "design": {"dopant": "Lu", "codopant": "Ta", "share": 75}, "added_cations_1e14_per_cm2": {"Lu": 1.81, "Ta": 5.44}, "method": "Learned potentials made this structure. NEP89 quenched the two films, and PET-MAD relaxed them, and then, with every mass set to 25 u, melted the middle of the stack at 5000 K, held it at 3200 K for 4.5 ps, cooled it to 1400 K in 9 ps and then to 100 K, and relaxed it. r²SCAN at 500 eV (PAW, Γ point, dipole correction) then relaxed it for up to 12 steps, towards 0.12 eV/Å. Atoms tagged 0 stayed where the potentials put them, and those tagged 2 moved as one body. The undoped stacks' and crystalline oxides' values were calculated beforehand in the DFT code, with the same PAW files. A threshold shift is the vacuum step of a blank, which is the same stack with a layer of HfO₂, less this stack's.", "check_against_measurements": "This method missed its check: for six elements, differences between mean shifts were 0.32 V off, where 0.25 was allowed and predicting no change gives 0.44. That supports a large change's direction, and not its size. The other quantities are unchecked. No measured shift was compared for Lu.", "limits": "There is no silicon channel, gate metal or fixed charge, and the layer was put at the interface by hand. The potentials have no explicit long-range electrostatics. PET-MAD's energies favour large dipoles more than r²SCAN's do, so it probably exaggerates differences between layers. The slab's free faces can set its gap. The melt's height is fixed by an assumed volume for each oxide, which the added thickness mostly repeats.", "note": "This is one small glass. Its step scatters from glass to glass by 0.6 to 1.2 V, depending on the layer, so only the mean of many is a prediction. A state's shares are as the DFT code divides it among the atoms, and another division would give other shares.", "zero_of_the_shifts": "The blank only adds HfO₂ to HfO₂, which should shift nothing, yet its vacuum step lies 0.26 ± 0.05 V from that of the stack with no layer, for an unknown cause. So the zero of these shifts is unsure by about that much, and those from the blank were mostly more negative than the measured ones.", "threshold_shift_of_all_cells_V": {"mean": 0.035, "standard_error": 0.078, "cells": 127, "mean_from_the_stack_with_no_layer": 0.296}, "r2SCAN": {"vacuum_step_hafnia_less_silica_eV": -0.7, "slab_gap_eV": 3.789, "highest_filled_state_shares": {"O": 0.94, "Si": 0.0, "Hf": 0.06, "Ta": 0.0, "Lu": 0.0}, "lowest_empty_state_shares": {"O": 0.34, "Si": 0.02, "Hf": 0.02, "Ta": 0.62, "Lu": 0.01}, "threshold_shift_V": -0.975, "largest_force_left_eV_per_angstrom": 0.063, "dopants": {"Lu": {"effective_coordination_number": 5.5, "oxygen_bond_angstrom": 2.219, "share_of_its_oxygens_on_Si": 0.2, "share_of_its_oxygens_on_Hf": 0.5}, "Ta": {"effective_coordination_number": 4.99, "oxygen_bond_angstrom": 1.945, "share_of_its_oxygens_on_Si": 0.32, "share_of_its_oxygens_on_Hf": 0.46}}, "Si_O_Si_bridges": 43, "oxygens_on_one_Si": 10, "O_O_bonds": 0}, "structure_from_the_learned_potentials": {"cell_angstrom": [10.5, 10.5, 30.0], "elements": "O O O Si O O O Si Si Si O O O O Si O O O O O O O O O O Si Si O O O Si Si O Si O O Si O O O Si Si Si O Si O O Si O O O O O O O O Si O Si O O Si Si O Si O Si Si O Si O O O Hf O O Hf O O Hf O O O Hf O O Hf Hf Hf O O Hf Hf O O O Hf Hf O O O O O O O Hf O Hf Hf Hf O O O O O O O Hf O O Hf O O Hf O Hf O O O Hf Hf O Hf O O O O O O O O Hf Hf O O O Ta O Lu O O O O Ta O Lu O O O O O O O O O Ta Ta Ta Ta O", "tags": "10011101101011011000001010011010111000100000101001110010001011000011011122122111111212222111221121222212211112121222111122112111111121211222212111111111111111111111111111", "positions_angstrom": [[8.659, 9.692, 12.07], [8.244, 7.063, 5.308], [1.873, 1.411, 7.127], [1.99, 4.586, 10.698], [10.037, 5.78, 13.877], [2.374, 6.099, 10.238], [1.326, 9.439, 7.396], [5.091, 7.56, 12.008], [10.455, 2.833, 9.656], [7.905, 9.722, 8.603], [7.084, 4.704, 12.241], [9.821, 8.393, 6.586], [4.177, 8.856, 11.721], [10.198, 8.859, 14.051], [4.308, 3.884, 6.516], [0.753, 9.747, 11.814], [5.781, 3.682, 10.198], [9.495, 9.501, 8.933], [7.973, 9.884, 5.392], [5.726, 4.216, 5.793], [7.394, 2.097, 5.66], [3.8, 10.243, 7.621], [7.85, 3.638, 14.722], [7.485, 3.846, 7.709], [7.388, 5.701, 9.652], [7.238, 3.66, 6.096], [0.405, 1.994, 6.876], [1.294, 3.696, 9.575], [5.268, 6.252, 11.072], [1.698, 5.361, 7.863], [2.906, 7.124, 13.988], [2.68, 9.256, 8.244], [3.084, 5.891, 19.098], [1.574, 0.313, 10.928], [0.494, 1.55, 10.608], [7.784, 0.582, 7.722], [1.443, 4.853, 6.332], [3.001, 4.612, 5.822], [6.595, 8.183, 12.237], [8.394, 4.509, 5.318], [8.338, 4.94, 8.567], [3.43, 1.327, 7.516], [1.965, 6.646, 8.802], [0.536, 7.417, 8.859], [7.152, 9.576, 11.56], [4.382, 4.26, 8.12], [9.262, 3.993, 9.652], [0.031, 8.687, 7.989], [7.431, 8.528, 7.564], [2.218, 9.947, 9.685], [1.867, 6.841, 12.824], [6.146, 0.302, 11.969], [0.649, 3.451, 6.239], [0.347, 5.81, 5.529], [7.059, 9.604, 9.948], [4.195, 2.248, 6.429], [9.213, 5.822, 5.844], [9.158, 5.789, 7.471], [6.399, 5.07, 10.806], [9.852, 1.128, 5.996], [7.304, 0.568, 15.28], [10.04, 8.918, 12.428], [8.248, 0.815, 6.168], [3.086, 7.684, 8.183], [8.273, 8.459, 6.149], [10.147, 2.132, 8.272], [0.405, 6.172, 12.581], [4.331, 3.378, 9.513], [3.798, 1.894, 8.989], [6.978, 4.691, 13.875], [0.85, 4.777, 11.847], [2.788, 5.923, 15.062], [9.22, 1.026, 22.417], [5.296, 9.863, 23.117], [5.237, 6.399, 20.537], [4.022, 2.72, 24.315], [5.495, 6.184, 22.805], [10.457, 10.219, 20.363], [9.565, 7.933, 22.006], [1.82, 4.398, 20.423], [2.124, 6.316, 21.348], [7.915, 6.395, 19.142], [4.984, 9.611, 14.286], [2.916, 7.746, 24.061], [6.104, 2.318, 16.863], [1.128, 4.396, 22.622], [5.389, 2.65, 22.775], [7.849, 0.984, 23.953], [0.458, 6.392, 22.605], [2.818, 3.209, 15.279], [7.58, 9.531, 19.135], [0.836, 9.446, 18.785], [2.675, 4.399, 23.924], [3.476, 9.701, 24.51], [8.825, 3.766, 22.055], [7.277, 6.879, 21.795], [0.057, 2.594, 22.882], [4.035, 9.76, 18.042], [6.095, 8.132, 23.606], [6.944, 5.971, 24.302], [3.882, 4.303, 22.279], [6.41, 4.369, 22.398], [6.033, 4.204, 18.897], [8.81, 9.504, 23.915], [1.221, 8.341, 23.152], [9.854, 5.819, 18.829], [5.153, 0.654, 19.111], [6.788, 0.522, 20.317], [7.561, 3.742, 20.392], [8.07, 7.605, 23.476], [8.75, 1.485, 17.629], [9.218, 2.653, 24.434], [8.76, 3.854, 18.721], [1.544, 2.729, 24.487], [1.646, 6.155, 24.366], [1.2, 0.737, 22.946], [0.256, 7.58, 18.828], [6.832, 7.776, 20.053], [3.781, 1.22, 17.102], [3.33, 3.052, 19.585], [10.307, 9.834, 22.353], [3.949, 7.773, 22.403], [5.995, 9.34, 21.182], [8.541, 3.197, 16.583], [6.233, 0.04, 24.692], [4.91, 5.808, 18.372], [8.02, 8.095, 15.95], [8.32, 1.885, 20.164], [0.776, 4.133, 18.706], [3.429, 7.442, 20.428], [10.202, 2.267, 19.118], [10.457, 2.924, 16.299], [7.982, 4.297, 23.8], [5.003, 7.966, 18.715], [6.513, 0.922, 22.388], [10.234, 9.663, 17.007], [9.026, 5.353, 16.689], [6.743, 2.736, 24.283], [9.374, 6.029, 23.812], [3.899, 0.924, 22.439], [4.1, 6.012, 24.324], [1.674, 1.937, 16.39], [2.775, 1.12, 24.085], [1.131, 1.159, 18.219], [10.051, 7.371, 11.858], [5.618, 9.684, 16.718], [5.563, 0.903, 15.643], [0.674, 2.655, 20.844], [8.132, 10.026, 17.061], [5.394, 4.384, 14.269], [4.5, 7.042, 13.492], [5.092, 6.277, 16.402], [5.876, 2.488, 20.533], [4.806, 2.594, 18.634], [2.561, 8.535, 14.631], [6.0, 7.852, 15.219], [10.391, 5.496, 20.687], [2.298, 9.27, 17.123], [2.855, 0.755, 11.875], [4.708, 1.555, 14.039], [0.317, 7.324, 16.001], [4.111, 4.097, 17.364], [7.332, 6.21, 14.406], [3.41, 3.823, 10.809], [2.763, 9.2, 19.66], [0.976, 9.179, 15.568], [4.451, 0.104, 12.763], [9.198, 6.652, 15.383], [4.016, 4.583, 15.522], [1.31, 0.505, 15.133]]}, "structure_after_r2SCAN": {"cell_angstrom": [10.5, 10.5, 30.0], "elements": "O O O Si O O O Si Si Si O O O O Si O O O O O O O O O O Si Si O O O Si Si O Si O O Si O O O Si Si Si O Si O O Si O O O O O O O O Si O Si O O Si Si O Si O Si Si O Si O O O Hf O O Hf O O Hf O O O Hf O O Hf Hf Hf O O Hf Hf O O O Hf Hf O O O O O O O Hf O Hf Hf Hf O O O O O O O Hf O O Hf O O Hf O Hf O O O Hf Hf O Hf O O O O O O O O Hf Hf O O O Ta O Lu O O O O Ta O Lu O O O O O O O O O Ta Ta Ta Ta O", "tags": "10011101101011011000001010011010111000100000101001110010001011000011011122122111111212222111221121222212211112121222111122112111111121211222212111111111111111111111111111", "positions_angstrom": [[8.668, 9.686, 12.024], [8.244, 7.063, 5.308], [1.873, 1.411, 7.127], [1.996, 4.569, 10.68], [9.987, 5.781, 13.797], [2.389, 6.079, 10.22], [1.326, 9.439, 7.396], [5.081, 7.57, 11.96], [10.46, 2.837, 9.653], [7.905, 9.722, 8.603], [7.092, 4.687, 12.199], [9.821, 8.393, 6.586], [4.206, 8.879, 11.634], [10.191, 8.806, 13.994], [4.308, 3.884, 6.516], [0.755, 9.743, 11.786], [5.792, 3.672, 10.175], [9.495, 9.501, 8.933], [7.973, 9.884, 5.392], [5.726, 4.216, 5.793], [7.394, 2.097, 5.66], [3.8, 10.243, 7.621], [7.788, 3.602, 14.671], [7.485, 3.846, 7.709], [7.389, 5.708, 9.638], [7.238, 3.66, 6.096], [0.405, 1.994, 6.876], [1.315, 3.678, 9.544], [5.271, 6.252, 11.039], [1.698, 5.361, 7.863], [2.867, 7.09, 13.93], [2.68, 9.256, 8.244], [3.007, 5.841, 19.036], [1.564, 0.324, 10.916], [0.481, 1.562, 10.613], [7.784, 0.582, 7.722], [1.443, 4.853, 6.332], [3.001, 4.612, 5.822], [6.591, 8.177, 12.223], [8.394, 4.509, 5.318], [8.338, 4.94, 8.567], [3.43, 1.327, 7.516], [1.965, 6.646, 8.802], [0.536, 7.417, 8.859], [7.153, 9.57, 11.547], [4.382, 4.26, 8.12], [9.274, 4.002, 9.646], [0.031, 8.687, 7.989], [7.431, 8.528, 7.564], [2.206, 9.962, 9.67], [1.836, 6.859, 12.746], [6.183, 0.312, 11.963], [0.649, 3.451, 6.239], [0.347, 5.81, 5.529], [7.046, 9.591, 9.934], [4.195, 2.248, 6.429], [9.213, 5.822, 5.844], [9.158, 5.789, 7.471], [6.397, 5.069, 10.782], [9.852, 1.128, 5.996], [7.257, 0.547, 15.257], [10.042, 8.899, 12.376], [8.248, 0.815, 6.168], [3.086, 7.684, 8.183], [8.273, 8.459, 6.149], [10.147, 2.132, 8.272], [0.379, 6.17, 12.52], [4.335, 3.374, 9.508], [3.798, 1.894, 8.989], [6.931, 4.662, 13.827], [0.841, 4.766, 11.809], [2.723, 5.848, 14.947], [9.128, 0.984, 22.342], [5.204, 9.821, 23.042], [5.15, 6.371, 20.456], [3.93, 2.678, 24.24], [5.403, 6.142, 22.73], [10.384, 10.192, 20.287], [9.466, 7.901, 21.919], [1.746, 4.362, 20.361], [2.043, 6.277, 21.29], [7.893, 6.403, 19.051], [4.925, 9.611, 14.221], [2.824, 7.704, 23.986], [6.061, 2.314, 16.807], [1.036, 4.354, 22.547], [5.297, 2.608, 22.7], [7.757, 0.942, 23.878], [0.366, 6.351, 22.53], [2.785, 3.154, 15.208], [7.521, 9.498, 19.073], [0.802, 9.413, 18.742], [2.583, 4.357, 23.849], [3.384, 9.659, 24.435], [8.746, 3.734, 21.984], [7.188, 6.823, 21.714], [-0.035, 2.552, 22.807], [3.995, 9.722, 17.992], [6.003, 8.09, 23.531], [6.852, 5.929, 24.227], [3.79, 4.262, 22.204], [6.318, 4.327, 22.323], [5.964, 4.188, 18.856], [8.718, 9.463, 23.84], [1.129, 8.299, 23.077], [9.819, 5.795, 18.742], [5.114, 0.62, 19.033], [6.737, 0.485, 20.256], [7.501, 3.7, 20.324], [7.978, 7.563, 23.401], [8.69, 1.441, 17.578], [9.126, 2.611, 24.359], [8.695, 3.823, 18.646], [1.452, 2.687, 24.412], [1.554, 6.113, 24.291], [1.108, 0.696, 22.871], [0.28, 7.534, 18.8], [6.765, 7.736, 19.984], [3.754, 1.165, 17.013], [3.264, 3.003, 19.502], [10.215, 9.792, 22.278], [3.857, 7.732, 22.328], [5.948, 9.297, 21.117], [8.47, 3.159, 16.535], [6.141, -0.002, 24.617], [4.827, 5.774, 18.306], [7.978, 8.073, 15.874], [8.252, 1.859, 20.097], [0.724, 4.084, 18.621], [3.34, 7.401, 20.358], [10.147, 2.228, 19.051], [10.38, 2.867, 16.214], [7.89, 4.255, 23.725], [4.931, 7.928, 18.645], [6.421, 0.88, 22.313], [10.183, 9.596, 16.972], [8.976, 5.308, 16.616], [6.651, 2.694, 24.208], [9.282, 5.988, 23.737], [3.807, 0.882, 22.364], [4.008, 5.97, 24.249], [1.6, 1.913, 16.314], [2.683, 1.078, 24.01], [1.078, 1.129, 18.139], [10.044, 7.367, 11.767], [5.569, 9.628, 16.654], [5.508, 0.883, 15.605], [0.609, 2.62, 20.774], [8.086, 9.985, 17.019], [5.34, 4.373, 14.175], [4.459, 7.048, 13.424], [5.011, 6.251, 16.321], [5.81, 2.444, 20.458], [4.758, 2.568, 18.581], [2.534, 8.478, 14.618], [5.942, 7.824, 15.174], [10.318, 5.446, 20.595], [2.256, 9.235, 17.066], [2.846, 0.779, 11.842], [4.734, 1.565, 13.974], [0.262, 7.274, 15.966], [4.07, 4.067, 17.288], [7.274, 6.176, 14.362], [3.42, 3.818, 10.808], [2.724, 9.187, 19.6], [0.937, 9.132, 15.543], [4.456, 0.122, 12.707], [9.148, 6.62, 15.323], [3.97, 4.54, 15.442], [1.244, 0.459, 15.087]]}, "run_times": ["melt and quench of 2 cells with the learned potential PET-MAD, 64 runs (170 atoms): 3,289 to 6,056 s each on 4 vCPUs (AMD EPYC, Intel Xeon).", "r²SCAN relaxation, 127 runs (170 atoms): 133 to 1,243 s each on 16 vCPUs (AMD EPYC, Intel Xeon).", "HSE06 single point, 4 runs (170 atoms): 658 to 1,104 s each on 16 vCPUs (AMD EPYC, Intel Xeon)."]}